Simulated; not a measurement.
{"formula": "Al2Si2O7", "space_group": "C2/m", "property": "point defect", "of": {"defect": "O vacancy", "site": ["O", "2c", 0, 0, 0.5]}, "method": {"name": "r²SCAN supercell at one k-point, searched from several starting structures in PBEsol, corrected for its size, and set against HSE06's band edges", "program": "VASP 6.6.1, with our DFT code for the band edges and the permittivity, and pydefect 0.10.1 for the correction", "known_error": "Seven anion vacancies' levels were 0.6 eV from measured ones on average; formation energies were 0.5 eV off for Schottky and Frenkel pairs, nearly all in halides, and a like calculation of neutral oxygen vacancies was 0.8 eV off."}, "notes": ["Charges from +2 to 0 were calculated, in a supercell of 88 atoms whose images lie 9.7 Å apart. There, at one mean-value k-point, away from Γ, VASP relaxed nine defect structures with PBEsol, and then, with r²SCAN, the best at each charge that the defect held. A relaxation stops, often at its first step in the second functional, once it is predicted to gain under 4 meV more in the first or 8 meV in the second, and that gain is counted. One that runs out of steps may have up to 50 meV left. The size correction (after Kumagai and Oba) uses a static permittivity of 7.7 to 18.7 by axis. Of three sites it is on the one that is lowest at a charge of +2, by 0.34 and 1.15 eV in PBEsol. Its other charges were started only there, and on another site its levels may differ.", "The remaining notes are on the crystal's structure and ground state.", "The gap in r²SCAN is typically 20 to 30% too narrow, by our tests."], "caution": "Some of these results are doubtful; see the notes after them.", "values": {"host_band_gap_eV": 7.29, "stable_charges": [2, 0], "further_charges_may_be_stable": true, "transition_levels": [{"charges": "+2/0", "above_valence_band_eV": 3.9, "below_conduction_band_eV": 3.4}], "formation_energy_with_fermi_level_at_valence_band_top_eV": {"+2": -8.07, "+1": -3.23, "0": -0.28}, "formation_energy_with_fermi_level_in_mid_gap_eV": -0.78, "growth_for_these_energies": {"favours_the_defect": "most", "chemical_potentials_from_elements_at_0_K_eV": {"O": -4.53}, "in_equilibrium_with": ["the phases into which the crystal would decompose, in its place", "elemental Si", "solid SiO₂ from the Materials Project"]}, "opposite_growth": {"chemical_potentials_from_elements_at_0_K_eV": {"O": -1.1}, "in_equilibrium_with": ["the phases into which the crystal would decompose, in its place", "O₂ gas at 1000 K and 1 bar"], "adds_to_formation_energy_eV": 3.43}}, "structure": {"cell": {"a": 6.014, "b": 7.963, "c": 4.63, "beta": 104.07}, "sites": [["Al", "4g", 0, 0.3137, 0], ["Si", "4i", 0.233, 0, 0.4004], ["O", "2c", 0, 0, 0.5], ["O", "4i", 0.413, 0, 0.7333], ["O", "8j", 0.2307, 0.1702, 0.2038]], "relaxed_in": "r²SCAN", "starting_structure": "a calculated one from the Open Quantum Materials Database"}, "ground_state": {"method": "r²SCAN", "program": "our DFT code", "energy_above_hull_meV_per_atom": 81, "magnetic_order": "none"}, "notes_on_the_results": {"notes": ["The perfect crystal gains by a distortion that a defect or a carrier set off in another calculation, so it is probably unstable at 0 K, and these numbers are for the undistorted form.", "Its formation energy is below zero at every Fermi level, so either the crystal takes up this defect in bulk, or a competing phase that would limit it isn't listed.", "Aligned by the mean electrostatic potential, HSE06's valence-band top lies 0.89 eV below r²SCAN's, and its conduction-band bottom 0.18 eV above r²SCAN's, whose gap is 6.23 eV with the supercell's settings. Unless it is said below, a deep level stays put while those edges move, so its depth changes by that edge's shift.", "The level (+2/0) takes more than one electron at once (negative U), and there the charge +1 lies 0.95 eV higher.", "At a charge of +2, its 2 nearest Si (at first 1.58 Å away) move about 0.25 Å outwards. At a charge of 0, its 2 nearest Si (at first 1.58 Å away) move about 0.4 Å inwards.", "These energies put the crystal 81 meV per atom above its competing phases of other formulas, so it is taken as level with them, which narrows the chemical potentials' range or fixes them.", "No run was made at a negative charge, since the search stops where PBEsol shows no level of the defect's own for more electrons, so such a state isn't ruled out.", "O₂ is taken as no richer than at 1000 K and 1 bar, and all else is at 0 K. With the Fermi level less than 4.04 eV above the valence-band top its energy is below zero, so it would form until it had pushed the Fermi level back. No growth is in equilibrium with so unstable a crystal. Its own atoms' chemical potentials are on average 0.08 eV higher than those that are used, and one element's may be many times that, which would shift the formation energies, but not the levels.", "HSE06 often makes so wide a gap too narrow, by a few tenths of an eV or, in the widest, by over 2 eV, so levels may lie further from one edge or both than is given, and one just inside the true gap may be missed. The edges' error also passes into the formation energies of charged states, and of those with a shallow or localised carrier.", "The remaining notes are on the crystal's structure and ground state.", "Another structure of this formula, one from the Materials Project in space group C2/c, lies 73 meV per atom below the crystal."]}, "run_times": {"this_property": ["Our DFT code, r²SCAN single point (11 atoms, 80 k-points): 5 s on 4 vCPUs (AMD EPYC).", "Our DFT code, HSE06 single point with band energies (11 atoms, 48 k-points, bands at 1 k-point): 17 s on 16 vCPUs (AMD EPYC).", "Our DFT code, r²SCAN single point with band energies (11 atoms, 192 k-points, bands at 4 k-points): 8 s on 4 vCPUs (AMD EPYC).", "Our DFT code, r²SCAN DFPT Γ-point phonons, permittivity and Born charges with their ground state (11 atoms, 80 k-points, further k-points of its own for the field's response): 12 s on 16 vCPUs (AMD EPYC).", "pydefect, finite-size charge corrections, 8 runs: 2 to 3 s each on 4 vCPUs (AMD EPYC), summing to 23 s.", "Its runs, timed or not, include those on the perfect crystal, and any on an element, but not those behind its hull of competing phases."]}}